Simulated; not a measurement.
{"step": "Mo(NH3)F6* → Mo(NH2)F6* + H*", "face": "β-Mo₂N(001)", "about": "Part of a network of reactions for the thermal atomic layer deposition of Mo2N on itself. The slab was cut from the crystal at rev-vdW-DF2's lattice (a = 4.244, c = 7.987 Å), and is 10.3 Å thick, with its lowest 67% of atoms held and Mo and N outermost. In rev-vdW-DF2 it had the lowest surface energy of 12 endings with the film's own formula, of 8 low-index faces that aren't polar, each in its smallest cell. In rev-vdW-DF2's tests of this slab with Cl, CO and an adatom, a finer k-mesh than the energies' moved an energy of adsorption by up to 0.03 eV (1.3%), a wider cell (where the site was the same) by 0.01 eV (0.4%), and more held layers by 0.01 eV (0.6%), where the percentages are of those energies' mean size. In rev-vdW-DF2 3.5% of the bulk crystal's phonon modes are imaginary, down to 125i cm⁻¹, so it may distort, though this slab didn't. By that functional's static energies this ending would take up more N wherever the film is stable, so a lone fragment here binds to a face that would probably be partly covered. Vibrations are taken on a rigid slab, so by the reduced mass the stretch of a bond to one of its N, other than H's, can be a quarter or more too low. The film is taken to be this form of the crystal, though it may grow in another, or be amorphous.", "method": "Plane-wave PAW DFT in our DFT code. rev-vdW-DF2 made the structures and vibrations, from starts that learned potentials proposed, and r²SCAN+rVV10, optB88-vdW and RPBE are single points on those structures. optB88-vdW is close kin to rev-vdW-DF2, so their agreement shows little, and RPBE has no dispersion, so it binds large fragments too weakly. A star marks what is adsorbed. Each fragment is alone in its cell on a clean face, where a film that grows is crowded and rough. Energies are electronic, with no zero-point energy unless they say so. The slab is Mo72N36, with its lowest 72 atoms held, in a cell of 1.08 nm² by 27.5 Å, with a dipole correction. Its k-mesh is 2×2 shifted for structures and 3×3 shifted for energies, which are extrapolated from a Gaussian smearing of 0.2 eV. Each energy had a search for lower electronic states. rev-vdW-DF2's also tested for a magnet, and the other methods have spin only where it found one. Wavenumbers are with the slab held still, so by the reduced mass the stretch of a bond to one of its atoms is too low, by up to about half where that atom is much the lighter. Reactants and products are each at their lowest found, and apart, from runs that aren't among those timed here. Atoms count as bonded within 1.22 times the sum of their covalent radii plus 0.1 Å, and hollows of different stacking aren't told apart.", "search": "The learned potential PET-MAD began 18 scans and 40 guesses with the bonds half made, and refined the lowest, which it also tried at 24 other places. Another learned potential climbed from 32 copies of the lowest tops. DFT tried 2 of the lowest paths, and a lower one may exist. Moves between sites and conformers are taken to be faster than the step. One calculator jumped between all these structures, which is the likely cause of any warning on its trajectory's energy.", "known_errors": ["Against 15 barriers of small molecules on Ru, Rh, Ir and NiAl, derived from measurements (three are those of functionals that match molecular beams, one of them RPBE), the mean absolute error was 0.41 eV (46% of the mean size) in rev-vdW-DF2, 0.50 (55%) in r²SCAN+rVV10, 0.35 (39%) in optB88-vdW and 0.16 (18%) in RPBE. On average rev-vdW-DF2 put the 7 from the gas 0.56 eV (77%) too low, the 5 splittings on the surface 0.29 eV (31%) too low and the 3 recombinations 0.28 eV (22%) too high. In rev-vdW-DF2, 29 differences between them of over 0.2 eV (0.87 on average) were 58% off, and 86% had the right sign. So rev-vdW-DF2 missed our pass mark (0.2 eV and 25%, with differences under 50% off and 85% right in sign). RPBE met it. Trends between faces are barely tested. No measured case had a halogen, a precursor or a large ligand, or was on Mo or a silicide.", "In all 26 whole reactions that were checked against tabulated enthalpies (of metal halides, carbonyls and RuO₄), all four methods put the way from the gaseous precursor to the film too far uphill, by a mean 1.6 to 1.9 eV a molecule (47% to 57% of the mean size). Their spread doesn't show this error, and how it's shared among the steps is unknown.", "A random 162 steps were searched again on PET-MAD alone, about three times as hard and from another seed. In rev-vdW-DF2 its top was over 0.1 eV lower (about 14% of a typical barrier) in 24, and that much higher in 11. Only 10 of the lower ones were converged saddles that lead to the products, and those were at most 0.5 eV lower.", "As a test of the program alone, VASP made r²SCAN+rVV10 single points on the same structures for 1099 steps of smaller fragments without spin. Its barriers differed from our DFT code's by a mean 0.004 eV (0.6% of their mean size), and by at most 0.03."], "outcome": "The top is a saddle that was converged on DFT's forces, with a negative curvature along its mode. DFT relaxations from its two sides gave the structures before and after it. Those could stop at 0.05 eV/Å, so either may be a shelf and no true minimum.", "top_above_the_reactants_eV": {"rev-vdW-DF2": 1.77, "r²SCAN+rVV10": 2.04, "optB88-vdW": 1.79, "RPBE": 2.04, "range": "0.27 eV, 14% of their mean size (0.27 eV without RPBE)"}, "reaction_energy_eV": {"rev-vdW-DF2": 0.19, "r²SCAN+rVV10": 0.47, "optB88-vdW": 0.28, "RPBE": 0.46, "range": "0.28 eV, 80% of their mean size (0.28 eV without RPBE)", "signs": "agree"}, "rates": {"about": "By transition-state theory, at kT/h over the highest in free energy of the top and the two sides, with no tunnelling, diffusion or count of equivalent paths. Where two fragments meet, a constant is per site, and is to be multiplied by both coverages. The adsorbate's atoms vibrate harmonically on a rigid slab, with imaginary modes and those under 50 cm⁻¹ raised to that, which understates the entropy of what is loosely bound.", "°C": [200, 300, 400], "forward": {"rev-vdW-DF2_zero_point_change_to_the_top_eV": -0.13, "rev-vdW-DF2_prefactor_over_the_top_at_300_°C_per_s": "1.5e+11", "log10_rate_constant_per_s": {"rev-vdW-DF2": [-6.3, -3.3, -1.2], "r²SCAN+rVV10": [-9.2, -5.7, -3.2], "optB88-vdW": [-6.5, -3.4, -1.3], "RPBE": [-9.2, -5.7, -3.2], "range": [2.9, 2.4, 2.0], "range_without_RPBE": [2.9, 2.4, 2.0]}}, "backward": {"rev-vdW-DF2_zero_point_change_to_the_top_eV": 0.06, "rev-vdW-DF2_prefactor_over_the_top_at_300_°C_per_s": "9.9e+11", "log10_rate_constant_per_s": {"rev-vdW-DF2": [-5.5, -2.4, -0.3], "r²SCAN+rVV10": [-5.3, -2.3, -0.2], "optB88-vdW": [-4.6, -1.7, 0.3], "RPBE": [-5.5, -2.4, -0.3], "range": [0.9, 0.7, 0.6], "range_without_RPBE": [0.9, 0.7, 0.6]}}}, "in_rev-vdW-DF2": {"apart": {"Mo(NH3)F6*": "F to 1 Mo (×4)", "Mo(NH2)F6*": "F to 1 Mo (×3); N to 1 Mo", "H*": "H to 4 Mo"}, "along_the_path": {"before": {"eV_against_the_top_on_the_structures_mesh": -1.61, "parting_N8–H10_Å": 1.02, "bonded": "F to 1 Mo (×4)"}, "top": {"eV_against_the_top_on_the_structures_mesh": 0.0, "parting_N8–H10_Å": 1.49, "bonded": "Mo to 2 Mo; F to 1 Mo (×4); H to 1 N"}, "after": {"eV_against_the_top_on_the_structures_mesh": -0.05, "parting_N8–H10_Å": 1.92, "bonded": "Mo to 2 Mo; F to 1 Mo (×4); H to 1 N"}}, "at_the_top": {"bonds_to_the_slab_Å": {"Mo1–Mo(s)": [3.23, 3.37], "F2–Mo(s)": [2.05], "F3–Mo(s)": [2.04], "F4–Mo(s)": [2.04], "F7–Mo(s)": [2.08], "H10–N(s)": [1.19]}, "own_bonds_Å": {"Mo1–F2": 2.13, "Mo1–F3": 2.11, "Mo1–F4": 2.17, "Mo1–F5": 1.88, "Mo1–F6": 1.88, "Mo1–F7": 2.15, "Mo1–N8": 2.08}, "bader_charge_e": -1.35, "bader_charges_e": {"Mo1": 2.35, "F2": -0.68, "F3": -0.68, "F4": -0.68, "F5": -0.57, "F6": -0.57, "F7": -0.68, "N8": -1.04}, "work_function_eV": {"clean": 4.15, "with_it": 5.21}, "d_band_centre_of_the_bonded_atoms_when_clean_eV": -0.3, "moment_of_the_cell_μB": 0.97, "largest_move_of_a_slab_atom_Å": 0.61, "wavenumbers_cm-1": "696i 57 86 115 138 165 188 214 222 237 252 256 296 306 309 329 355 399 420 435 439 482 486 593 598 644 790 836 1301 1338 1490 3356 3456", "structure_Å": "Mo1 0.00 0.00 2.52; F2 1.75 0.95 1.75; F3 -1.74 0.98 1.82; F4 1.29 -1.60 1.80; F5 1.29 -0.26 3.85; F6 -1.26 -0.35 3.87; F7 -1.25 -1.57 1.73; N8 0.02 1.99 3.13; H9 0.84 2.18 3.71; H10 0.04 2.63 1.78; H11 -0.82 2.21 3.68; Mo(s) 1.49 1.18 -0.27; Mo(s) -1.32 1.21 -0.17; Mo(s) 1.50 -1.84 -0.22; Mo(s) -1.44 -1.81 -0.32; N(s) 0.04 2.79 0.60"}}, "doubts": ["Some of these results are doubtful; see the notes after them."], "notes_on_the_results": {"doubts": ["Mo(NH3)F6* has a moment in r²SCAN+rVV10 that differs from rev-vdW-DF2's by over 2 μB, so that energy may include the slab's own magnetism.", "Mo(NH2)F6* has a moment in r²SCAN+rVV10 that differs from rev-vdW-DF2's by over 2 μB, so that energy may include the slab's own magnetism.", "The top has a moment in r²SCAN+rVV10 that differs from rev-vdW-DF2's by over 2 μB, so that energy may include the slab's own magnetism."]}, "run_times": ["a search for a fragment's poses with the learned potential PET-MAD (119 atoms): 1,955 s on 16 vCPUs (Intel Xeon).", "a search for a step's saddles with the learned potential PET-MAD (119 atoms): 1,041 s on 16 vCPUs (AMD EPYC).", "rev-vdW-DF2 search for a saddle and its ends in our DFT code, with the learned potential PET-MAD choosing the steps (119 atoms): 3,000 s on 16 vCPUs (Intel Xeon).", "rev-vdW-DF2 relaxation of a slab in our DFT code (108 atoms): 56 s on 16 vCPUs (AMD EPYC).", "rev-vdW-DF2 single point on a slab in our DFT code, with a search for lower electronic states, 2 runs (108 atoms): 31 to 1,487 s each on 16 vCPUs (AMD EPYC, Intel Xeon).", "r²SCAN+rVV10 single point on a slab in our DFT code, with a search for lower electronic states (108 atoms): 227 s on 16 vCPUs (AMD EPYC).", "optB88-vdW single point on a slab in our DFT code, with a search for lower electronic states (108 atoms): 95 s on 16 vCPUs (Intel Xeon).", "RPBE single point on a slab in our DFT code, with a search for lower electronic states (108 atoms): 122 s on 16 vCPUs (Intel Xeon).", "searches for saddles and their ends with a learned potential, and not DFT (119 atoms): 31 s on one shared H100.", "rev-vdW-DF2 single point on a slab in our DFT code, with a search for lower electronic states (119 atoms): 406 s on 32 vCPUs (Intel Xeon).", "r²SCAN+rVV10 single point on a slab in our DFT code, with a search for lower electronic states (119 atoms): 4,054 s on 32 vCPUs (AMD EPYC).", "optB88-vdW single point on a slab in our DFT code, with a search for lower electronic states (119 atoms): 261 s on 32 vCPUs (Intel Xeon).", "RPBE single point on a slab in our DFT code, with a search for lower electronic states (119 atoms): 484 s on 32 vCPUs (Intel Xeon).", "rev-vdW-DF2 force constants of an adsorbate by finite differences in our DFT code, 2 runs (119 atoms): 1,086 to 2,566 s each on 16 vCPUs (AMD EPYC, Intel Xeon)."]}